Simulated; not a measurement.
{"formula": "Sr2Sb2Se5", "space_group": "Ima2", "property": "refractive index and optical absorption", "method": {"name": "r²SCAN+rVV10 by independent particles, moved to HSE06's gap, without excitons, local fields, phonons or spin–orbit coupling", "program": "dft", "known_error": "In our tests on 54 crystals with direct gaps over 1.2 eV, it missed the refractive index measured below the gap by 3% on average, while Abbe numbers were about a quarter too high, and absorption near the edge was often only half the measured."}, "notes": ["If p, d or f levels of Sb form a band edge, spin–orbit coupling mixes them, which can shrink the spread between polarisations."], "caution": "Some of these results are doubtful; see the notes after them.", "structure": {"cell": {"a": 18.283, "b": 7.766, "c": 7.88}, "sites": [["Sr", "8c", 0.1104, 0.0041, 0], ["Sb", "4a", 0, 0, 0.4782], ["Sb", "4b", 0.25, 0.5045, 0.0569], ["Se", "4b", 0.25, 0.695, 0.4264], ["Se", "8c", 0.0295, 0.7288, 0.2125], ["Se", "8c", 0.1456, 0.1291, 0.3746]], "relaxed_in": "r²SCAN+rVV10", "starting_structure": "a calculated one from the Alexandria database"}, "values": {"refractive_index_at_long_wavelengths": 3.22, "electronic_permittivity": 10.4, "refractive_index_at_589_nm": 3.09, "refractive_index_at_589_nm_by_polarisation": {"along a": 3.88, "along b": 2.77, "along c": 2.58}, "birefringence_at_long_wavelengths": 0.328, "birefringence_at_589_nm": 1.305, "abbe_number": null, "onset_of_direct_absorption_at_1_per_μm_eV": 0.88, "onset_above_band_gap_eV": 0.2, "onset_of_direct_absorption_at_10_per_μm_eV": 1.65, "direct_absorption_at_589_nm_per_μm": 25, "efficiency_of_an_ideal_solar_cell_0.5_μm_thick_by_direct_absorption_percent": 19.6}, "ground_state": {"method": "r²SCAN+rVV10", "program": "dft", "energy_above_hull_meV_per_atom": 122, "magnetic_order": "none"}, "notes_on_the_results": {"notes": ["Every transition is moved up by 0.20 eV, which makes the least direct gap 0.76 eV, as in HSE06. The band gap in HSE06 is 0.68 eV, and without phonons nothing is absorbed between the two.", "The transition across r²SCAN+rVV10's least direct gap, at Γ, is allowed: its Kane energy 2|p|²/m is 2.98 eV, as a mean over polarisations (0.00 along a, 8.9 along b and 0.00 along c).", "Some polarisation reaches 1 per μm at 0.78 eV, and at 1.20 eV all of them do, a spread of 0.42 eV. By axis, it is first reached at 1.20 eV along a, 0.78 eV along b and 1.14 eV along c.", "Up to 8 eV, the mean ε₂, smoothed by 0.1 eV, has peaks of 9.9 at 1.9 eV, 8.8 at 2.4 eV and 9.3 at 3.4 eV.", "Light of 589 nm lies above the direct gap, so the index there is the real part of a complex one, which we haven't tested and which can change fast with the wavelength. The mean index doesn't rise from 656 nm to 486, where it is 3.99 and 2.85, so it has no Abbe number.", "Sunlight (AM1.5G) offers 61.1 mA/cm² above the band gap of 0.68 eV, of which a film 500 nm thick on a mirror, with no reflection at its front, absorbs 52.7 by direct transitions. With only the radiative loss of a perfect absorber with that gap, a film's efficiency would be 19.6%.", "Spin–orbit coupling, which is left out, narrows the least direct gap by 0.07 eV, and may move the onsets by as much.", "The onsets share the error of HSE06's gap. In our tests on 27 semiconductors to which it gave under 1 eV, HSE06 missed the measured gap by 0.2 eV on average.", "The remaining notes are on the crystal's structure and ground state.", "In r²SCAN+rVV10, a gap as narrow as this crystal's is often half the real one, or less."]}, "run_times": {"this_property": ["HSE06 single point with band energies (18 atoms, 32 k-points, bands at 4 k-points): 80 s on 32 vCPUs (Intel Xeon).", "r²SCAN+rVV10 single point with independent-particle optics (18 atoms, 64 k-points, 248 bands, k·p interpolation between the k-points): 2.1 min on 16 vCPUs (Intel Xeon).", "r²SCAN+rVV10 single point with independent-particle optics (18 atoms, 64 k-points, 1 k-point for the optics, 49 empty bands): 59 s on 16 vCPUs (Intel Xeon).", "Together these used 91 vCPU-minutes."]}}